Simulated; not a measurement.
{"formula": "KThF5", "space_group": "C2/c", "property": "Bader charges", "method": {"name": "r²SCAN, with Bader's analysis of the density", "program": "our DFT code", "known_error": "In our tests on over 100 crystals, our DFT code's and VASP's mean charges of an element differed by 0.01 e in the median, and by about 0.3 e at most, in perchlorates, where our DFT code's match a calculation with all the electrons."}, "notes": ["A Bader charge is not an oxidation state: in a salt it's usually smaller, and in an alloy it also counts how the atoms share the space.", "Our own script averages the atoms' charges, and gives any maximum of the density on a bond between two like atoms of a non-metal or metalloid to those atoms.", "The values leave out spin–orbit coupling.", "The remaining notes are on the crystal's structure and ground state.", "The gap of a halide in r²SCAN is typically 25 to 35% too narrow, by our tests.", "With spin–orbit coupling a gap in r²SCAN is usually too narrow, so it needn't be nearer the real one than the gap without."], "structure": {"cell": {"a": 4.555, "b": 16.804, "c": 6.051, "beta": 93.05}, "sites": [["K", "4e", 0, 0.1821, 0.25], ["Th", "4e", 0, 0.4211, 0.25], ["F", "4e", 0, 0.8847, 0.25], ["F", "8f", 0.0125, 0.3207, 0.0111], ["F", "8f", 0.2316, 0.4682, 0.5927]], "relaxed_in": "r²SCAN", "starting_structure": "a calculated one from the Alexandria database"}, "values": {"mean_charges_e": {"K": 0.91, "Th": 3.03, "F": -0.79}, "mean_basin_volumes_Å3": {"K": 19.6, "Th": 16.7, "F": 15.7}}, "ground_state": {"method": "r²SCAN", "program": "our DFT code", "energy_above_hull_meV_per_atom": 34, "magnetic_order": "none"}, "run_times": {"this_property": ["Our DFT code, r²SCAN single point with Bader charges (14 atoms, 162 k-points): 27 s on 4 vCPUs (Intel Xeon)."]}}